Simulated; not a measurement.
{"formula": "HfZrO4", "space_group": "Cmmm", "property": "point defect", "of": {"defect": "O vacancy", "site": ["O", "4j", 0, 0.1935, 0.5]}, "method": {"name": "HSE06 supercell at one k-point, with the atoms relaxed from where r²SCAN left them after a search in PBEsol, and corrected for its size, with r²SCAN's changes of energy in a larger supercell of 144 atoms", "program": "VASP 6.6.1, with our DFT code for the band gap and the permittivities, and pydefect 0.10.1 for the correction", "known_error": "Seven anion vacancies' levels were 0.5 eV from measured ones on average; those tests had no larger supercell and no relaxation in the hybrid."}, "notes": ["An element's sites are numbered in the order in which the structure lists them.", "The remaining notes are on the crystal's structure and ground state.", "The gap in r²SCAN is typically 20 to 30% too narrow, by our tests."], "caution": "Some of these results are doubtful; see the notes after them.", "values": {"host_band_gap_eV": 5.31, "stable_charges": [2, 1, 0], "further_charges_may_be_stable": true, "transition_levels": [{"charges": "+2/+1", "above_valence_band_eV": 3.6, "below_conduction_band_eV": 1.71}, {"charges": "+1/0", "above_valence_band_eV": 4.15, "below_conduction_band_eV": 1.16}], "capture_of_a_carrier": {"charge_before": 1, "captures": "hole", "zero_phonon_line_eV": 3.6, "relaxation_energy_eV": 1.18, "mean_phonon_energy_meV": 52, "huang_rhys_factor": 22.5, "classical_barrier_to_nonradiative_capture_eV": 1.24, "emission_peak_if_radiative_eV": 2.42, "emission_width_at_300_K_eV": 0.67}}, "structure": {"cell": {"a": 6.856, "b": 6.871, "c": 3.238}, "sites": [["Hf", "2a", 0, 0, 0], ["Zr", "2c", 0.5, 0, 0.5], ["O", "4g", 0.3043, 0, 0], ["O", "4j", 0, 0.1935, 0.5]], "relaxed_in": "r²SCAN", "starting_structure": "a calculated one from the Materials Project"}, "ground_state": {"method": "r²SCAN", "program": "our DFT code", "energy_above_hull_meV_per_atom": 52, "magnetic_order": "none"}, "notes_on_the_results": {"notes": ["Charges from +2 to 0 were calculated, in a supercell of 72 atoms whose images lie 9.7 Å apart. There, at one mean-value k-point, away from Γ, VASP relaxed 24 defect structures with PBEsol, and then, with r²SCAN, the best at each charge that the defect held. A relaxation stops, often at its first step in the second functional, once it is predicted to gain under 4 meV more in the first or 8 meV in the second, and that gain is counted. One that runs out of steps may have up to 50 meV left. The size correction (after Kumagai and Oba) uses a static permittivity of 27 to 32 by axis. Each of two sites of O had its own search through the charges. The numbers here are for the site O2, on which the defect costs least in r²SCAN, to within 0.1 eV, in mid-gap.", "VASP then relaxed the perfect cell and three of the defect's structures in HSE06, on the same lattice. The perfect cell's atoms moved by up to 0.01 Å, which gained 0.01 eV, and the defect's structures were given the same moves beforehand. The valence-band top is the perfect cell's highest level, moved by r²SCAN's step from its k-point to the true top. The gap of 5.31 eV is HSE06's by our DFT code on r²SCAN's structure, plus the 0.01 eV by which relaxing widened it at the cell's k-point. These values leave out spin–orbit coupling, which hardly changes the ground state's gap.", "With r²SCAN, VASP also relaxed the states that are stable or nearly so in a larger supercell, of 144 atoms whose images lie 13.7 Å apart, and corrected them likewise. That changed their energies by −0.09 eV at +2, +0.01 eV at +1 and +0.04 eV at 0. HSE06 wasn't run in that cell, and its energies at those charges are given the same changes.", "As the Fermi level rises through the gap, the defect's charge goes from +2 to +1, then 0. (+2/+1) lies 3.60 eV above the valence-band top and 1.71 eV below the conduction-band bottom. (+1/0) lies 4.15 eV above the valence-band top and 1.16 eV below the conduction-band bottom.", "Counting from the valence-band top, the study from r²SCAN's energies, in HSE06's gap of 5.30 eV on r²SCAN's structure, has (+2/+1) at 3.46 eV; (+1/0) at 4.09 eV.", "At a charge of +2, its 2 nearest Hf (at first 2.10 Å away) move about 0.3 Å outwards, and its nearest Zr (at first 2.11 Å away) moves about 0.3 Å outwards. At a charge of +1, with one unpaired electron and 68% of the atoms' spin on two Hf and one Zr, its 2 nearest Hf (at first 2.10 Å away) move about 0.15 Å outwards, and its nearest Zr (at first 2.11 Å away) moves about 0.15 Å outwards. At a charge of 0, its 2 nearest Hf (at first 2.10 Å away) move by under 0.05 Å on average, and its nearest Zr (at first 2.11 Å away) moves about 0.05 Å inwards.", "The defect's own relaxation in HSE06 gained 0.01 eV at +2, 0.00 eV at +1 and 0.01 eV at 0.", "At a charge of +1 the defect can capture a hole from the valence-band top, which frees 3.60 eV. The atoms then move, by 4.0 amu^½ Å in mass-weighted distance, and give 1.18 eV to phonons, so the emission peaks at 2.42 eV. Of that relaxation, 0.37 eV is the correction for the cell's size, mostly for the ions' polarisation beyond it. The motion and its forces are only those within the cell. By the forces that set off that motion, the phonons' mean energy is 52 meV, and so the Huang–Rhys factor is 23. That makes the band 0.59 eV wide at half its height in the cold, and 0.67 eV at 300 K. The two states' parabolas cross 1.2 eV up, which is the classical barrier to capture without light. Any error in HSE06's gap passes into these energies. Stiff modes rule the phonons' mean energy, so the Huang–Rhys factor is a lower bound. In our one test, HSE06 put the emission of C in GaN 0.6 eV too low.", "No run was made at a negative charge, since the search stops where PBEsol shows no level of the defect's own for more electrons, so such a state isn't ruled out.", "The levels on the other site are only for information, and are from r²SCAN's energies in the first supercell, counted from HSE06's valence-band top. On O1 it costs 0.06 eV more in mid-gap, and has (+2/+1) at 3.36 eV; (+1/0) at 4.06 eV; (0/−1) at 4.68 eV; (−1/−3) at 4.74 eV; (−3/−4) at 5.17 eV. Another site is within 0.1 eV of the cheapest somewhere in the gap, and its acceptor level may differ from the reported site's by over 0.25 eV, so the real crystal may have both sites' levels.", "HSE06 often makes so wide a gap too narrow, by a few tenths of an eV or, in the widest, by over 2 eV, so levels may lie further from one edge or both than is given, and one just inside the true gap may be missed.", "The remaining notes are on the crystal's structure and ground state.", "Another structure of this formula, one from the Materials Project in space group I4_1md, lies 15 meV per atom below the crystal."]}, "run_times": {"this_property": ["Our DFT code, r²SCAN single point (6 atoms, 128 k-points): 6 s on 4 vCPUs (AMD EPYC).", "Our DFT code, HSE06 single point (6 atoms, 64 k-points): 6 s on 16 vCPUs (AMD EPYC).", "Our DFT code, r²SCAN single point with band energies (6 atoms, 216 k-points, bands at 4 k-points): 4 s on 4 vCPUs (AMD EPYC).", "Our DFT code, r²SCAN DFPT Γ-point phonons, permittivity and Born charges with their ground state (6 atoms, 128 k-points, 128-point k-mesh for the density and further k-points of its own for the field's response): 28 s on 4 vCPUs (AMD EPYC).", "pydefect, finite-size charge corrections, 34 runs: 2 to 3 s each on 4 vCPUs, summing to 79 s.", "Its runs, timed or not, include those on the perfect crystal, and the semilocal search for the defect's structures."]}}